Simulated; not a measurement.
{"formula": "Cd4Te3Se", "space_group": "P-43m", "property": "point defect", "of": {"defect": "N on Se's site"}, "method": {"name": "HSE06 supercell at one k-point, with the atoms held where r²SCAN+rVV10 left them after a search in PBEsol, and corrected for its size", "program": "VASP 6.6.1, with our DFT code for the band gap and the permittivities, and pydefect 0.10.1 for the correction", "known_error": "Only two deep acceptors' levels were checked, which were 0.06 and 0.13 eV deeper than measured."}, "notes": ["Charges from +1 to −1 were calculated, in a supercell of 48 atoms whose images lie 11.1 Å apart. There, at one mean-value k-point, away from Γ, VASP relaxed seven defect structures with PBEsol, and then, with r²SCAN+rVV10, the best at each charge that the defect held. A relaxation stops, often at its first step in the second functional, once it is predicted to gain under 4 meV more in the first or 8 meV in the second, and that gain is counted. One that runs out of steps may have up to 50 meV left. The size correction (after Kumagai and Oba) uses a static permittivity of 10.5.", "Only the nearest neighbours are listed, so longer bonds may be left out.", "A shallow level's depth isn't the hybrid's own, since the model takes its mass and permittivity from the study in r²SCAN.", "The remaining notes are on the crystal's structure and ground state.", "Without spin–orbit coupling, a narrow gap in r²SCAN+rVV10 of a compound of Sb, Te, Hg or Tl can be too wide as well as too narrow.", "With spin–orbit coupling a gap in r²SCAN+rVV10 is usually too narrow, so it needn't be nearer the real one than the gap without."], "caution": "Some of these results are doubtful; see the notes after them.", "values": {"host_band_gap_eV": 1.44, "stable_charges": [0, -1], "transition_levels": [{"charges": "0/-1", "above_valence_band_eV": 0.08, "below_conduction_band_eV": 1.36, "kind": "shallow acceptor"}]}, "structure": {"cell": {"a": 6.414}, "sites": [["Cd", "4e", 0.2409, 0.2409, 0.2409], ["Te", "3c", 0, 0.5, 0.5], ["Se", "1a", 0, 0, 0]], "relaxed_in": "r²SCAN+rVV10", "starting_structure": "an ordered model of a disordered alloy, made by putting other elements into a structure from the Materials Project or the Crystallography Open Database and relaxing it with the learned potential PET-OMat"}, "ground_state": {"method": "r²SCAN+rVV10", "program": "our DFT code", "energy_above_hull_meV_per_atom": 11, "magnetic_order": "none"}, "notes_on_the_results": {"notes": ["VASP then ran HSE06 on three of the defect's structures and on the perfect cell, with the atoms held. Those are the states that were stable in r²SCAN or might become so, and the hybrid hasn't tested any other charge. The valence-band top is the perfect cell's highest level, moved by r²SCAN's step from its k-point to the true top, and the gap of 1.4 eV is HSE06's by our DFT code. These values leave out spin–orbit coupling, which narrows the ground state's gap by 0.23 eV.", "As the Fermi level rises through the gap, the defect's charge goes from 0 to −1. (0/−1) is shallow: no deeper state of its hole was found, and a hydrogen-like model with a calculated band mass of 0.62 free-electron masses binds it by roughly 0.078 eV. No positive state was found to be stable in the gap (though the crossing (+1/−1) lies only 0.21 eV inside the valence band).", "Counting from the valence-band top, the study from r²SCAN+rVV10's energies, in the same gap, has (0/−1) shallow, about 0.078 eV from the valence-band top by a hydrogen-like model.", "At a charge of −1, it has 4 Cd at 2.19 Å, where Se had 4 Cd at 2.68 Å.", "At a charge of +1 at least one starting structure didn't settle, or rearranged the whole cell, and is left out.", "Another form of this crystal is 3 meV per atom lower, so this one may be unstable to a distortion that this supercell can't hold."]}, "run_times": {"this_property": ["Our DFT code, r²SCAN single point, 2 runs (8 atoms): 7 s (32 k-points) and 11 s (128 k-points) on 4 vCPUs (AMD EPYC).", "Our DFT code, r²SCAN single point with band energies, 3 runs (8 atoms): from 4 s (32 k-points, bands at 2 k-points) to 10 s (5×5×5 k-mesh, bands at 4 k-points) on 4 vCPUs (AMD EPYC), summing to 21 s.", "Our DFT code, HSE06 single point (8 atoms, 54 k-points): 25 s on 16 vCPUs (AMD EPYC).", "Our DFT code, r²SCAN DFPT Γ-point phonons, permittivity and Born charges with their ground state (8 atoms, 5×5×5 k-mesh, 7×7×7 k-mesh for the density and further k-points of its own for the field's response): 68 s on 16 vCPUs (AMD EPYC).", "pydefect, finite-size charge corrections, 12 runs: 2 to 3 s each on 4 vCPUs, summing to 26 s.", "Its runs, timed or not, include those on the perfect crystal, and the semilocal search for the defect's structures."]}}